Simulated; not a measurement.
{"formula": "Sc4AuSnN2", "space_group": "P-6m2", "property": "Bader charges", "method": {"name": "r²SCAN, with Bader's analysis of the density", "program": "our DFT code", "known_error": "In our tests on over 100 crystals, our DFT code's and VASP's mean charges of an element differed by 0.01 e in the median, and by about 0.3 e at most, in perchlorates, where our DFT code's match a calculation with all the electrons."}, "notes": ["A Bader charge is not an oxidation state: in a salt it's usually smaller, and in an alloy it also counts how the atoms share the space.", "Our own script averages the atoms' charges, and gives any maximum of the density on a bond between two like atoms of a non-metal or metalloid to those atoms.", "Electrons between the atoms, as in an electride, count as an atom's unless the density has a maximum there.", "The values leave out spin–orbit coupling."], "values": {"mean_charges_e": {"Sc": 1.64, "Au": -1.48, "Sn": -1.1, "N": -2.0}, "mean_basin_volumes_Å3": {"Sc": 10.5, "Au": 28.3, "Sn": 30.6, "N": 15.1}}, "structure": {"cell": {"a": 3.276, "c": 14.092}, "sites": [["Sc", "2g", 0, 0, 0.327], ["Sc", "2h", "1/3", "2/3", 0.1541], ["Au", "1a", 0, 0, 0], ["Sn", "1d", "1/3", "2/3", 0.5], ["N", "2i", "2/3", "1/3", 0.2471]], "relaxed_in": "r²SCAN", "starting_structure": "a calculated one from the Open Quantum Materials Database"}, "ground_state": {"method": "r²SCAN", "program": "our DFT code", "energy_above_hull_meV_per_atom": 123, "magnetic_order": "none"}, "run_times": {"this_property": ["Our DFT code, r²SCAN single point with Bader charges (8 atoms, 900 k-points): 41 s on 4 vCPUs (Intel Xeon)."]}}